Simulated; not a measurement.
{"formula": "In2O3", "space_group": "R-3c", "property": "point defect", "of": {"defect": "Pr on In's site"}, "method": {"name": "r²SCAN supercell at one k-point, searched from several starting structures in PBEsol, relaxed in VASP, given its energies by single points in our DFT code, corrected for its size, and set against HSE06's band edges, with the 4f electrons of Pr held in the core, as many as Pr³⁺ has", "program": "VASP 6.6.1 for the supercells' structures, with our DFT code for their energies, our DFT code for the band edges and the permittivity, and pydefect 0.10.1 for the correction", "known_error": "This sort of defect wasn't checked systematically, but donors' levels deeper than 0.1 eV were 0.4 eV from measured ones on average, and anion vacancies' 0.6 eV; any level at which the 4f shell of Pr gains or loses an electron is missing, and so is any charge that needs one, and localised holes were up to 0.8 eV too deep; formation energies were 0.5 eV off for Schottky and Frenkel pairs, nearly all in halides, and a like calculation of neutral oxygen vacancies was 0.8 eV off. All those tests but the oxygen vacancies' had VASP's energies for the supercells, and not our DFT code's. The cells weren't relaxed again in our DFT code, which would usually change the energies only slightly. A capture's relaxation and emission peak are more sensitive to that."}, "notes": ["Charges from +2 to −2 were calculated, in a supercell of 60 atoms whose images lie 9.7 Å apart. There, at one mean-value k-point, away from Γ, VASP relaxed 15 defect structures with PBEsol, and then, with r²SCAN, the best at each charge that the defect held. A relaxation stops, often at its first step in the second functional, once it is predicted to gain under 4 meV more in the first or 8 meV in the second, and that gain is counted. One that runs out of steps may have up to 50 meV left. The size correction (after Kumagai and Oba) uses a static permittivity of 11.1 to 14.0 by axis.", "The 4f electrons of Pr are held in the core, so any band edge, level or trapping that they would bring is left out.", "O₂ is taken as no richer than at 1000 K and 1 bar, and all else is at 0 K.", "An electron that might trap itself beside it wasn't sought. Only the nearest neighbours are listed, so longer bonds may be left out. HSE06 often makes so wide a gap too narrow, by a few tenths of an eV or, in the widest, by over 2 eV, so levels may lie further from one edge or both than is given, and one just inside the true gap may be missed. The edges' error also passes into the formation energies of charged states, and of those with a shallow or localised carrier.", "The remaining notes are on the crystal's structure and ground state.", "The measured crystal that matches it was made under high pressure, and may be only metastable at normal pressure.", "A real form can lie above another if it is made at high pressure or temperature. DFT can also misrank two forms, as r²SCAN puts rutile above anatase, and hcp Co above bcc.", "The gap of an oxide of Zn, Cd, In or tetravalent Sn in r²SCAN is often half the real one."], "caution": "Some of these results are doubtful; see the notes after them.", "structure": {"cell": {"a": 5.508, "c": 14.561}, "sites": [["In", "12c", 0, 0, 0.143], ["O", "18e", 0.2966, 0, 0.25]], "relaxed_in": "r²SCAN", "starting_structure": "a measured one from the Crystallography Open Database"}, "values": {"host_band_gap_eV": 2.74, "stable_charges": [1, 0], "transition_levels": [{"charges": "+1/0", "above_valence_band_eV": 0.5, "below_conduction_band_eV": 2.23, "kind": "hole localised at the defect"}], "formation_energy_with_fermi_level_at_valence_band_top_eV": {"+1": 0.42, "0": 0.92}, "formation_energy_with_fermi_level_in_mid_gap_eV": 0.92, "growth_for_these_energies": {"favours_the_defect": "most", "chemical_potentials_from_elements_at_0_K_eV": {"Pr": -4.64, "In": -0.13}, "in_equilibrium_with": ["solid PrInO₃ from the Materials Project"]}, "unpaired_electrons_outside_4f_shells": {"+1": 1, "0": 0}, "capture_of_a_carrier": {"charge_before": 1, "captures": "electron", "zero_phonon_line_eV": 2.23, "relaxation_energy_eV": 0.82, "mean_phonon_energy_meV": 54, "huang_rhys_factor": 15.0, "classical_barrier_to_nonradiative_capture_eV": 0.61, "emission_peak_if_radiative_eV": 1.42, "emission_width_at_300_K_eV": 0.56}}, "ground_state": {"method": "r²SCAN", "program": "our DFT code", "energy_above_hull_meV_per_atom": 21, "magnetic_order": "none"}, "notes_on_the_results": {"notes": ["Aligned by the mean electrostatic potential, HSE06's valence-band top lies 0.75 eV below r²SCAN's, and its conduction-band bottom 0.17 eV above r²SCAN's, whose gap is 1.81 eV with the supercell's settings. Unless it is said below, a deep level stays put while those edges move, so its depth changes by that edge's shift.", "The formation energies and levels are from single points in our DFT code with r²SCAN, at the same k-point, on the structures that VASP relaxed: the perfect cell's and the defect's at charges of +2 and 0, and also as the trapped hole distorts it. The elements' energies are our DFT code's too, as the chemical potentials are. The structures, the spins, the orbitals that decide which states count and the relaxation that follows a capture are VASP's. So are r²SCAN's own gap and band edges above, and the energy by which the perfect crystal traps a carrier, which therefore compares only roughly with the energies here. Our DFT code holds the 4f electrons of Pr in the core too, with an f projector that was set by agreement with VASP.", "At the level (+1/0) the hole is localised on a pair of O that were 2.68 Å apart. Its energy is taken from the orbital that it empties, in the distorted cell with that orbital filled, since r²SCAN would spread it out, and moves with the valence-band top from r²SCAN to HSE06.", "At a charge of 0, it has 6 O at 2.28 to 2.49 Å, where In had 6 O at 2.13 to 2.26 Å, and lies 0.3 Å off the site. At a charge of +1 the defect has the localised hole. It is shared by two O, which close from 2.68 to 2.44 Å and hold 38% and 35% of its orbital.", "At a charge of +1 the defect can capture an electron from the conduction-band bottom, which frees 2.23 eV. The atoms then move, by 2.4 amu^½ Å in mass-weighted distance, and give 0.82 eV to phonons, so the emission peaks at 1.42 eV. Of that relaxation, 0.27 eV is the correction for the cell's size, mostly for the ions' polarisation beyond it. The motion and its forces are only those within the cell. By the forces that set off that motion, the phonons' mean energy is 54 meV, and so the Huang–Rhys factor is 15. That makes the band 0.50 eV wide at half its height in the cold, and 0.56 eV at 300 K. The two states' parabolas cross 0.61 eV up, which is the classical barrier to capture without light. Any error in HSE06's gap passes into these energies. Stiff modes rule the phonons' mean energy, so the Huang–Rhys factor is a lower bound. This isn't the light of a transition within Pr's own d or f shells, which wasn't calculated. In our tests in GaN, this method's emission peaks were 0.15 to 0.9 eV too low.", "By this method a hole also traps itself in the perfect crystal, by 0.34 eV, so no more than the rest of its depth binds it to the defect.", "With the Fermi level at the valence-band top, the formation energy is 1.60 eV at a charge of +2. By these runs that charge is never stable, and in a larger cell the defect may not keep it.", "The remaining notes are on the crystal's structure and ground state.", "The crystal lies 21 meV per atom above another structure of this formula, a measured one (COD 2310009) in space group Ia-3."]}, "run_times": {"this_property": ["Our DFT code, r²SCAN single point, 2 runs: 6 s (10 atoms, 4×4×4 k-mesh) and 13 s (60 atoms, 1 k-point) on 4 vCPUs (Intel Xeon).", "Our DFT code, r²SCAN single point, 3 runs (60 atoms, 1 k-point): from 14 s (charged cell) to 16 s on 16 vCPUs (Intel Xeon), summing to 45 s.", "Our DFT code, HSE06 single point with band energies, 2 runs (10 atoms, 4×4×4 k-mesh, bands at 1 k-point): 9 to 13 s each on 16 vCPUs (AMD EPYC).", "Our DFT code, r²SCAN single point with band energies, 2 runs (10 atoms, 196 k-points): 7 s (bands at 16 k-points) and 11 s (bands at 4 k-points) on 4 vCPUs (Intel Xeon).", "Our DFT code, r²SCAN DFPT Γ-point phonons, permittivity and Born charges with their ground state (10 atoms, 5×5×5 k-mesh, further k-points of its own for the field's response): 52 s on 4 vCPUs (Intel Xeon 6975P-C).", "pydefect, finite-size charge corrections, 20 runs: 2 to 3 s each on 4 vCPUs, summing to 43 s.", "Its runs, timed or not, include those on the perfect crystal, and any on an element, but not those behind its hull of competing phases."]}}